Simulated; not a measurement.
{"material": "amorphous SiO₂/largely crystalline HfO₂ with an oxide layer of 50% Ba and 50% Pa", "family": "dipole layers between amorphous silica and largely crystalline hafnia", "design": {"dopant": "Ba", "codopant": "Pa", "share": 50}, "added_cations_1e14_per_cm2": {"Ba": 3.63, "Pa": 3.63}, "method": "Learned potentials made this structure. NEP89 quenched the two films, and PET-MAD relaxed them, and then, with every mass set to 25 u, melted the middle of the stack at 5000 K, held it at 3200 K for 4.5 ps, cooled it to 1400 K in 9 ps and then to 100 K, and relaxed it. r²SCAN at 500 eV (PAW, Γ point, dipole correction) then relaxed it for up to 12 steps, towards 0.12 eV/Å. Atoms tagged 0 stayed where the potentials put them, and those tagged 2 moved as one body. The undoped stacks' and crystalline oxides' values were calculated beforehand in the DFT code, with the same PAW files. A threshold shift is the vacuum step of a blank, which is the same stack with a layer of HfO₂, less this stack's.", "check_against_measurements": "This method missed its check: for six elements, differences between mean shifts were 0.32 V off, where 0.25 was allowed and predicting no change gives 0.44. That supports a large change's direction, and not its size. The other quantities are unchecked. No measured shift was compared for Ba. No measured shift was compared for Pa.", "limits": "There is no silicon channel, gate metal or fixed charge, and the layer was put at the interface by hand. The potentials have no explicit long-range electrostatics. PET-MAD's energies favour large dipoles more than r²SCAN's do, so it probably exaggerates differences between layers. The slab's free faces can set its gap. The melt's height is fixed by an assumed volume for each oxide, which the added thickness mostly repeats.", "note": "This is one small glass. Its step scatters from glass to glass by 0.6 to 1.2 V, depending on the layer, so only the mean of many is a prediction. A state's shares are as the DFT code divides it among the atoms, and another division would give other shares.", "zero_of_the_shifts": "The blank only adds HfO₂ to HfO₂, which should shift nothing, yet its vacuum step lies 0.26 ± 0.05 V from that of the stack with no layer, for an unknown cause. So the zero of these shifts is unsure by about that much, and those from the blank were mostly more negative than the measured ones.", "threshold_shift_of_all_cells_V": {"mean": -0.665, "standard_error": 0.073, "cells": 128, "mean_from_the_stack_with_no_layer": -0.401}, "r2SCAN": {"vacuum_step_hafnia_less_silica_eV": -1.23, "slab_gap_eV": 2.794, "highest_filled_state_shares": {"O": 0.76, "Si": 0.01, "Hf": 0.01, "Ba": 0.02, "Pa": 0.21}, "lowest_empty_state_shares": {"O": 0.09, "Si": 0.0, "Hf": 0.0, "Ba": 0.0, "Pa": 0.91}, "threshold_shift_V": -0.694, "largest_force_left_eV_per_angstrom": 0.18, "dopants": {"Ba": {"effective_coordination_number": 5.97, "oxygen_bond_angstrom": 2.708, "share_of_its_oxygens_on_Si": 0.41, "share_of_its_oxygens_on_Hf": 0.59}, "Pa": {"effective_coordination_number": 5.27, "oxygen_bond_angstrom": 2.166, "share_of_its_oxygens_on_Si": 0.29, "share_of_its_oxygens_on_Hf": 0.62}}, "Si_O_Si_bridges": 42, "oxygens_on_one_Si": 12, "O_O_bonds": 0}, "structure_from_the_learned_potentials": {"cell_angstrom": [10.5, 10.5, 30.0], "elements": "O O O O O Si O Si O O O O Si O Si O Si O Si O O O O Si O Si Si Si O Si O O O Si O Si Si O Si Si O O Si O O Si O Si O O O O O O O Si Si O O O O Si O O O O O O Si O O Si O O O O Hf O Hf Hf Hf Hf O O O O O O O Hf O O O O O O Hf O Hf Hf O O O O O O Hf O O O O Hf O Hf O O O Hf O Hf O O O O Hf O O O O O Hf Hf Hf O O Hf Hf O O Hf O Hf Hf Hf O Ba Ba O O O Pa O Ba Ba O Pa O O Pa O O Pa O O O O", "tags": "1110100010101001100111111110100100011111110100100011001110100000010000101121112222212122212111212212111121221121212122222211221222121111121121121111111111111111111111", "positions_angstrom": [[4.025, 2.029, 10.33], [1.237, 6.667, 13.936], [6.103, 5.809, 11.657], [7.817, 4.798, 8.153], [0.752, 4.858, 11.888], [1.522, 1.25, 6.402], [5.402, 3.393, 7.896], [4.64, 0.647, 6.533], [7.295, 9.888, 14.106], [2.52, 8.545, 5.582], [4.263, 4.706, 10.007], [1.077, 5.396, 6.883], [4.315, 0.612, 9.552], [9.558, 6.74, 8.114], [8.636, 4.002, 6.997], [9.64, 1.028, 9.684], [3.522, 7.788, 11.266], [3.071, 0.876, 6.288], [10.462, 2.067, 8.755], [3.522, 7.683, 16.601], [2.512, 7.692, 10.008], [7.535, 6.879, 9.749], [5.609, 9.293, 16.124], [0.587, 5.218, 13.484], [9.787, 2.558, 11.829], [2.045, 10.252, 12.654], [5.134, 7.762, 16.207], [1.106, 8.886, 6.299], [9.663, 4.802, 14.004], [4.436, 5.568, 5.901], [0.708, 10.421, 5.839], [0.67, 3.122, 9.802], [4.964, 9.688, 5.9], [10.241, 6.297, 6.695], [1.336, 2.779, 5.796], [8.123, 9.374, 12.849], [4.591, 5.12, 11.581], [8.636, 0.104, 11.912], [4.561, 1.297, 11.758], [9.85, 0.971, 11.315], [5.044, 7.906, 10.651], [9.293, 4.93, 10.265], [2.011, 4.146, 6.429], [0.76, 0.261, 11.747], [1.316, 8.785, 7.926], [4.153, 4.334, 8.381], [3.169, 0.907, 12.532], [5.995, 3.208, 6.372], [0.04, 7.7, 5.917], [4.352, 5.691, 7.522], [1.76, 4.244, 14.172], [5.057, 6.964, 14.764], [7.597, 3.036, 6.266], [9.241, 5.176, 6.027], [2.956, 10.232, 9.439], [10.355, 3.894, 10.968], [6.514, 7.247, 10.956], [9.753, 3.099, 7.738], [7.29, 8.221, 12.0], [5.626, 4.54, 5.507], [3.855, 8.33, 7.821], [4.02, 8.399, 6.191], [4.667, 7.1, 5.455], [5.421, 1.825, 5.768], [1.115, 1.322, 7.947], [5.15, 0.029, 10.842], [2.792, 3.655, 7.782], [5.012, 0.698, 8.117], [2.661, 8.774, 8.843], [3.067, 4.83, 5.387], [5.705, 1.93, 12.632], [8.626, 5.834, 9.082], [4.141, 0.07, 18.756], [5.622, 5.48, 20.973], [2.26, 2.017, 24.612], [8.578, 8.276, 16.111], [5.721, 6.616, 19.234], [0.266, 6.22, 18.826], [7.51, 8.414, 24.185], [2.258, 5.828, 23.09], [0.51, 8.415, 24.188], [0.51, 3.164, 24.187], [7.51, 6.941, 22.797], [9.538, 6.398, 21.049], [0.509, 9.666, 22.603], [7.387, 2.499, 19.056], [0.51, 1.693, 22.797], [5.761, 7.269, 24.611], [0.51, 4.416, 22.604], [7.494, 10.201, 16.147], [9.258, 9.708, 24.558], [2.284, 5.612, 21.006], [1.618, 3.898, 19.211], [9.515, 2.877, 17.211], [9.259, 2.017, 24.611], [9.315, 10.302, 20.889], [4.011, 8.414, 24.188], [7.509, 1.692, 22.797], [3.747, 9.66, 20.426], [5.759, 5.828, 23.089], [6.84, 4.142, 15.096], [1.948, 2.115, 16.945], [5.712, 0.221, 20.83], [7.115, 10.463, 18.281], [2.259, 7.268, 24.613], [6.506, 8.083, 20.23], [5.759, 0.579, 23.086], [9.26, 7.267, 24.612], [5.609, 2.971, 20.73], [1.504, 8.518, 19.846], [4.008, 4.414, 22.606], [10.326, 8.393, 20.81], [7.509, 9.665, 22.601], [9.366, 7.178, 17.615], [4.008, 9.664, 22.604], [4.08, 5.249, 18.79], [2.257, 9.709, 24.561], [2.259, 0.579, 23.088], [0.51, 6.942, 22.798], [9.26, 0.579, 23.086], [5.76, 2.018, 24.612], [5.759, 4.46, 24.563], [6.034, 6.947, 17.262], [7.277, 5.212, 18.99], [7.51, 3.164, 24.188], [4.01, 1.692, 22.798], [4.066, 4.257, 15.721], [4.009, 6.941, 22.801], [7.507, 4.415, 22.604], [2.257, 4.459, 24.564], [7.37, 3.953, 20.523], [9.26, 5.828, 23.088], [7.465, 9.745, 20.101], [3.636, 2.588, 19.37], [7.221, 1.649, 15.877], [3.11, 3.519, 17.553], [3.884, 4.212, 20.531], [9.259, 4.457, 24.56], [2.342, 0.383, 21.002], [5.444, 1.637, 19.098], [5.76, 9.71, 24.56], [0.364, 4.871, 20.414], [10.398, 8.935, 15.106], [4.01, 3.164, 24.188], [9.034, 8.424, 19.214], [0.12, 2.331, 14.962], [0.396, 1.56, 19.179], [1.444, 10.014, 14.159], [4.393, 4.27, 12.934], [0.62, 7.951, 16.798], [3.205, 5.747, 14.621], [5.189, 2.709, 17.36], [3.066, 10.334, 16.46], [7.71, 6.369, 14.258], [9.385, 3.554, 20.48], [2.29, 6.845, 18.32], [4.075, 1.388, 14.916], [3.939, 7.791, 19.441], [5.454, 2.671, 14.728], [3.532, 6.351, 12.026], [9.414, 8.535, 13.413], [7.726, 3.658, 17.164], [9.637, 0.055, 15.823], [2.148, 5.355, 16.882], [8.697, 5.559, 16.732], [2.866, 8.887, 12.25]]}, "structure_after_r2SCAN": {"cell_angstrom": [10.5, 10.5, 30.0], "elements": "O O O O O Si O Si O O O O Si O Si O Si O Si O O O O Si O Si Si Si O Si O O O Si O Si Si O Si Si O O Si O O Si O Si O O O O O O O Si Si O O O O Si O O O O O O Si O O Si O O O O Hf O Hf Hf Hf Hf O O O O O O O Hf O O O O O O Hf O Hf Hf O O O O O O Hf O O O O Hf O Hf O O O Hf O Hf O O O O Hf O O O O O Hf Hf Hf O O Hf Hf O O Hf O Hf Hf Hf O Ba Ba O O O Pa O Ba Ba O Pa O O Pa O O Pa O O O O", "tags": "1110100010101001100111111110100100011111110100100011001110100000010000101121112222212122212111212212111121221121212122222211221222121111121121121111111111111111111111", "positions_angstrom": [[3.996, 2.032, 10.332], [1.222, 6.399, 14.09], [6.108, 5.753, 11.619], [7.817, 4.798, 8.153], [0.738, 4.813, 11.886], [1.522, 1.25, 6.402], [5.402, 3.393, 7.896], [4.64, 0.647, 6.533], [7.604, 9.769, 14.118], [2.52, 8.545, 5.582], [4.24, 4.716, 9.974], [1.077, 5.396, 6.883], [4.312, 0.619, 9.555], [9.558, 6.74, 8.114], [8.636, 4.002, 6.997], [9.68, 0.982, 9.664], [3.577, 7.776, 11.229], [3.071, 0.876, 6.288], [10.462, 2.067, 8.755], [3.834, 7.309, 16.738], [2.546, 7.667, 9.988], [7.55, 6.879, 9.741], [6.056, 8.664, 16.054], [0.596, 4.988, 13.514], [9.76, 2.499, 11.784], [2.144, 10.244, 12.633], [5.401, 7.224, 16.228], [1.106, 8.886, 6.299], [9.689, 4.463, 13.977], [4.436, 5.568, 5.901], [0.708, 10.421, 5.839], [0.672, 3.118, 9.795], [4.964, 9.688, 5.9], [10.241, 6.297, 6.695], [1.336, 2.779, 5.796], [8.321, 9.188, 12.822], [4.574, 5.126, 11.522], [8.765, -0.063, 11.866], [4.587, 1.333, 11.754], [9.902, 0.916, 11.288], [5.103, 7.896, 10.636], [9.28, 4.91, 10.264], [2.011, 4.146, 6.429], [0.847, 0.296, 11.772], [1.316, 8.785, 7.926], [4.153, 4.334, 8.381], [3.232, 0.95, 12.622], [5.995, 3.208, 6.372], [0.04, 7.7, 5.917], [4.352, 5.691, 7.522], [1.757, 3.926, 14.06], [5.168, 6.384, 14.821], [7.597, 3.036, 6.266], [9.241, 5.176, 6.027], [2.956, 10.232, 9.438], [10.334, 3.859, 10.962], [6.546, 7.205, 10.964], [9.753, 3.099, 7.738], [7.348, 8.098, 12.05], [5.626, 4.54, 5.507], [3.855, 8.33, 7.821], [4.02, 8.399, 6.191], [4.667, 7.1, 5.455], [5.421, 1.825, 5.768], [1.115, 1.322, 7.947], [5.156, 0.05, 10.842], [2.792, 3.655, 7.782], [5.012, 0.698, 8.117], [2.661, 8.774, 8.843], [3.067, 4.83, 5.387], [5.767, 1.999, 12.561], [8.626, 5.834, 9.082], [4.398, -0.52, 18.649], [5.911, 4.892, 20.878], [2.534, 1.45, 24.501], [8.896, 7.793, 15.967], [6.05, 6.06, 19.191], [0.621, 5.765, 18.742], [7.784, 7.848, 24.074], [2.532, 5.261, 22.979], [0.783, 7.849, 24.077], [0.784, 2.597, 24.076], [7.784, 6.375, 22.686], [9.832, 5.861, 20.929], [0.783, 9.099, 22.492], [7.604, 1.996, 18.9], [0.784, 1.126, 22.687], [6.034, 6.703, 24.5], [0.784, 3.849, 22.494], [7.874, 9.749, 16.145], [9.531, 9.142, 24.448], [2.548, 5.055, 20.881], [1.889, 3.422, 19.029], [9.924, 2.478, 17.225], [9.532, 1.45, 24.5], [9.608, 9.787, 20.815], [4.284, 7.848, 24.078], [7.782, 1.125, 22.686], [3.985, 9.111, 20.333], [6.032, 5.261, 22.978], [6.992, 3.736, 15.278], [2.203, 1.575, 16.797], [5.976, -0.343, 20.716], [7.384, 9.948, 18.228], [2.533, 6.701, 24.503], [6.923, 7.498, 20.125], [6.032, 0.012, 22.976], [9.533, 6.701, 24.502], [5.847, 2.386, 20.625], [1.868, 7.994, 19.812], [4.281, 3.847, 22.495], [10.649, 7.864, 20.728], [7.783, 9.098, 22.49], [9.769, 6.779, 17.507], [4.281, 9.098, 22.493], [4.365, 4.705, 18.692], [2.531, 9.143, 24.451], [2.532, 0.012, 22.977], [0.783, 6.376, 22.687], [9.533, 0.013, 22.975], [6.033, 1.452, 24.501], [6.032, 3.893, 24.453], [6.31, 6.331, 17.21], [7.588, 4.653, 18.932], [7.783, 2.597, 24.077], [4.283, 1.125, 22.688], [4.118, 3.422, 15.412], [4.283, 6.374, 22.69], [7.781, 3.848, 22.493], [2.53, 3.892, 24.453], [7.621, 3.356, 20.434], [9.533, 5.262, 22.978], [7.764, 9.215, 20.043], [3.88, 2.041, 19.238], [7.687, 1.276, 15.943], [3.364, 2.97, 17.404], [4.15, 3.644, 20.414], [9.532, 3.891, 24.45], [2.603, -0.135, 20.899], [5.699, 1.065, 18.978], [6.034, 9.143, 24.45], [0.623, 4.33, 20.28], [10.706, 8.449, 14.971], [4.283, 2.597, 24.078], [9.392, 7.962, 19.121], [0.298, 1.857, 14.908], [0.711, 0.994, 19.052], [1.582, 9.835, 14.115], [4.314, 4.193, 12.795], [0.977, 7.542, 16.74], [3.358, 5.162, 14.579], [5.306, 1.986, 17.166], [3.429, 9.883, 16.281], [7.778, 6.0, 14.235], [9.654, 3.004, 20.362], [2.646, 6.328, 18.316], [4.917, 0.416, 14.696], [4.287, 7.199, 19.474], [5.865, 2.053, 14.772], [3.567, 6.363, 12.014], [9.61, 8.306, 13.292], [8.142, 3.268, 17.12], [9.956, -0.458, 15.878], [2.577, 4.906, 16.703], [9.101, 5.125, 16.708], [2.975, 8.932, 12.157]]}, "run_times": ["melt and quench of 2 cells with the learned potential PET-MAD, 64 runs (166 atoms): 2,533 to 7,048 s each on 4 vCPUs (AMD EPYC, Intel Xeon).", "r²SCAN relaxation, 128 runs (166 atoms): 292 to 1,799 s each on 16 vCPUs (AMD EPYC, Intel Xeon).", "HSE06 single point, 4 runs (166 atoms): 450 to 884 s each on 16 vCPUs (AMD EPYC, Intel Xeon)."]}